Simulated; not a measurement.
{"step": "H in the O vacancy → the vacancy + H on a nearby anion, in a cell of charge +1", "site": "a vacancy of O", "place": "0.7 Å into the orthorhombic HfO₂ from interface 1, orthorhombic HfO₂(100) under amorphous SiO₂", "stack": "orthorhombic HfO₂(100) on amorphous SiO₂", "series": ["the reactions of one O vacancy (at O137, a vacancy of O) in a stack of orthorhombic HfO₂(100) on amorphous SiO₂, by the reagent", "the step H in the O vacancy → the vacancy + H on a nearby anion, in a cell of charge +1, at the O vacancy of orthorhombic HfO₂ in a stack of orthorhombic HfO₂(100) on amorphous SiO₂, by its depth at interface 1, orthorhombic HfO₂(100) under amorphous SiO₂", "H in the O vacancy → the vacancy + H on a nearby anion, in a cell of charge +1, at the vacancy that O137 leaves in a stack of orthorhombic HfO₂(100) on amorphous SiO₂, and in stacks of the same bonding, by the share of Zr among Hf and Zr"], "model": "The clean cell has 261 atoms and is 11.3 × 11.3 Å in the plane. It repeats 13 Å of orthorhombic HfO₂ and 13 Å of amorphous SiO₂, with no vacuum. The periodic stack has 13 Å of orthorhombic HfO₂(100), at its own lattice, and 13 Å of amorphous SiO₂, with two abrupt interfaces and no hydrogen. The crystal's longest axis is normal to the interfaces, so it is polarised along them, and not across them. The glass was melted and quenched between the crystal's faces, with springs to keep the crystal whole, on the learned potential NEP89, and then annealed on the learned potential PET-MAD, while a restraint kept the layers from polarising along the normal. This one was chosen from 8 that r²SCAN relaxed, by their energies, gaps, built-in fields and odd coordinations. r²SCAN aged it by keeping whichever of 210 local disturbances lowered it, and relaxed its atoms and its period. It is one model of many possible local structures.", "method": "Plane-wave PAW DFT in our DFT code, with waves that fade out about a cutoff of 510 eV and end at 561, the one k-point (¼, ¼, ¼) and 0.01 eV of Gaussian smearing. A model of springs sketched routes for this step, with its possible partners and the sides from which they meet. A learned potential followed those, and proposed 2 routes. The meta-GGA r²SCAN took a single point at each one's top, and relaxed the ends of the lowest 1, with all atoms free in a fixed lattice. It ran a climbing-image nudged elastic band of five inner images on 1 of them. The screened hybrid HSE06 then relaxed that route's ends and band again. The values in the double range-separated hybrid HISS are single points on HSE06's structures. A charge's periodic images are removed by this study's own solution of Komsa and Pasquarello's model for layered dielectrics. A band edge is the bulk's in the same functional, lined up by the potential in its layer. Every functional's start, top and end were solved with a search for lower electronic states. This is one step at one site of one model, and another mechanism can be lower. The energies have no vibrations, tunnelling or temperature.", "known_errors": "Against 10 measured activation energies of H₂'s reaction with dangling bonds and of the H's loss, with zero-point terms, HSE06 was 0.35 eV off on average (16% of their size). That missed our marks, but beat predicting no change between like cases. The others' mean misses were: HISS 0.36 eV (17%), r²SCAN 0.39 eV (18%). At the Si and Ge of a channel, its barriers counted from H₂ in the gas were on average 0.33 eV too low (21%), and its energies to free an H atom 0.48 eV too high (18%). Some of the measured barriers count from H₂ dissolved in the oxide, which could move that first error by 0.1 eV (6%) either way. Those are all in Si, SiGe, SiC or SiO₂, and no other material's, passivant's or step's energy was checked. In 162 cases drawn at random, a wider search from another seed found a top over 0.1 eV lower in r²SCAN for 11, by up to 1.05 eV (65% of its barrier). In 124 cases, VASP's r²SCAN barrier on the same structures differed by 0.01 eV on average (0.9%).", "conventions": "The reaction energy is the end's less the start's. Each is this route's own local minimum, with the reactants or the products side by side, and their lowest form can lie well under it. Atoms keep their numbers in the clean stack, but for added ones and the site's own H, which follow those, and z runs across the layers. Each near atom is given in one periodic image, so a bond may cross the cell's edge. An IAO charge is an atom's charge in our DFT code's intrinsic atomic orbitals. This thin cell's gap is wider than the bulk's, so it can hold a carrier on atoms that it would leave in a thick layer.", "bonds_in_HSE06": {"broken": ["Hf45–H262", "Hf49–H262"], "formed": ["O229–H262"]}, "barrier_eV": {"HSE06": 3.1, "HISS": 3.26, "r²SCAN": 3.2}, "reverse_barrier_eV": {"HSE06": 0.37, "HISS": 0.44, "r²SCAN": 0.36}, "reaction_energy_eV": {"HSE06": 2.73, "HISS": 2.82, "r²SCAN": 2.84}, "agreement_of_the_functionals": {"spread_of_the_barrier": "0.16 eV, or 5% of HSE06's barrier", "all_give_the_reaction_energy_one_sign": true}, "paths": {"HSE06": {"distance_along_it_angstrom": [0.0, 0.71, 1.36, 2.09, 2.77, 3.3, 3.98], "uncorrected_energy_eV": [0.0, 0.32, 1.7, 3.08, 2.83, 2.74, 2.69], "lengths_angstrom": {"Hf45–H262": [1.98, 1.94, 2.13, 2.63, 3.02, 3.48, 4.04], "Hf49–H262": [2.05, 1.97, 1.94, 2.2, 2.58, 2.75, 2.83], "O229–H262": [2.44, 2.2, 1.69, 1.03, 0.98, 0.97, 0.97]}}, "r²SCAN": {"distance_along_it_angstrom": [0.0, 0.69, 1.41, 2.11, 2.79, 3.33, 3.91], "uncorrected_energy_eV": [0.0, 0.32, 1.98, 3.18, 2.92, 2.84, 2.81], "lengths_angstrom": {"Hf45–H262": [1.98, 1.93, 2.19, 2.65, 3.07, 3.56, 4.01], "Hf49–H262": [2.06, 1.97, 1.95, 2.22, 2.6, 2.76, 2.82], "O229–H262": [2.45, 2.22, 1.62, 1.03, 0.99, 0.97, 0.97]}}}, "hydrogen's_vibrations_in_r²SCAN": {"moving_atoms_with_all_others_held": ["H262"], "harmonic_modes_per_cm": {"start": [877, 1012, 1477], "top": ["594i", 1369, 2510], "end": [456, 978, 3562]}, "zero_point_energy_to_add_eV": {"barrier": {"H": 0.032, "D": 0.023}, "reverse_barrier": {"H": -0.069, "D": -0.049}, "reaction_energy": {"H": 0.101, "D": 0.071}}}, "rates": {"about": "Estimates as (kT/h) exp(−barrier/kT), with any zero-point term above, and with no entropy or tunnelling. They are for atoms that already lie as at that end, so the supply of a reactant isn't in them. A barrier under 0.15 eV has none, nor has a path with no top between its ends, or an end that is held or that lies over a dip. The isotope ratio is from the harmonic partition functions of the modes above. An error of 0.1 eV is a factor of 18 at 125 °C, and of 6 at 400 °C.", "forward at 125 °C": {"log10_per_second": {"HSE06": -26.7, "HISS": -28.8, "r²SCAN": -28.0}, "spread_in_decades": 2.1, "rate_over_that_with_D_for_every_moving_H": 0.9}, "forward at 400 °C": {"log10_per_second": {"HSE06": -10.3, "HISS": -11.5, "r²SCAN": -11.1}, "spread_in_decades": 1.2, "rate_over_that_with_D_for_every_moving_H": 1.1}, "reverse at 125 °C": {"log10_per_second": {"HSE06": 9.1, "HISS": 8.2, "r²SCAN": 9.2}, "spread_in_decades": 1.0, "rate_over_that_with_D_for_every_moving_H": 2.2}, "reverse at 400 °C": {"log10_per_second": {"HSE06": 10.9, "HISS": 10.4, "r²SCAN": 11.0}, "spread_in_decades": 0.6, "rate_over_that_with_D_for_every_moving_H": 1.8}}, "electrons_in_HSE06": {"gap of orthorhombic HfO₂, eV": 6.03, "start": {"iao_charges": {"H262": -0.33, "Hf45": 1.49, "Hf49": 1.59, "O229": -0.83}, "localised orbitals over the valence edge of orthorhombic HfO₂": [{"eV": -0.07, "spin": "both", "filling": 1.0, "largest_shares": {"H262": 0.2, "O229": 0.11, "O208": 0.07, "O144": 0.04}}]}, "top": {"iao_charges": {"H262": 0.28, "Hf45": 1.25, "Hf49": 1.31, "O229": -0.81}, "localised orbitals over the valence edge of orthorhombic HfO₂": [{"eV": 3.6, "spin": "both", "filling": 1.0, "largest_shares": {"Hf45": 0.23, "Hf49": 0.21, "H262": 0.21, "O229": 0.06}}, {"eV": 5.87, "spin": "both", "filling": 0.0, "largest_shares": {"Hf49": 0.13, "Hf44": 0.08, "Hf45": 0.06, "Hf33": 0.03}}]}, "end": {"iao_charges": {"H262": 0.42, "Hf45": 1.25, "Hf49": 1.28, "O229": -0.78}, "localised orbitals over the valence edge of orthorhombic HfO₂": [{"eV": 3.75, "spin": "both", "filling": 1.0, "largest_shares": {"Hf49": 0.32, "Hf45": 0.3}}]}}, "ends_in_HSE06": {"start": [{"atom": "H262", "bonds_angstrom": {"Hf45": 1.981, "Hf49": 2.052}, "bond_angles_degrees": [126.8]}, {"atom": "Hf45", "bonds_angstrom": {"H262": 1.981, "O100": 2.042, "O117": 2.083, "O127": 2.118, "O134": 2.146, "O101": 2.171, "O225": 2.192}}, {"atom": "Hf49", "bonds_angstrom": {"O229": 1.984, "H262": 2.052, "O126": 2.069, "O132": 2.109, "O115": 2.191, "O205": 2.368, "O106": 2.577, "O250": 2.66}}, {"atom": "O229", "bonds_angstrom": {"Si176": 1.602, "Hf49": 1.984}, "bond_angles_degrees": [141.1]}], "end": [{"atom": "H262", "bonds_angstrom": {"O229": 0.968}}, {"atom": "Hf45", "bonds_angstrom": {"O100": 2.049, "O127": 2.106, "O117": 2.127, "O134": 2.171, "O225": 2.269, "O101": 2.369}}, {"atom": "Hf49", "bonds_angstrom": {"O126": 2.028, "O115": 2.058, "O132": 2.169, "O205": 2.342, "O229": 2.356, "O106": 2.592}}, {"atom": "O229", "bonds_angstrom": {"H262": 0.968, "Si176": 1.669, "Hf49": 2.356}, "bond_angles_degrees": [109.5, 114.2, 128.1]}]}, "near_atoms_in_HSE06_angstrom": {"start": {"H262": [0.08, -1.33, -1.13], "O229": [0.92, 0.07, 0.69], "Si176": [0.14, -0.8, 1.78], "O225": [-2.05, 0.59, -0.44], "Hf49": [1.71, -0.08, -1.13], "O244": [-1.42, -1.03, 1.42], "O126": [0.43, 1.12, -2.22], "Hf45": [-1.69, -0.97, -1.93], "O138": [0.79, -2.28, 1.83], "O250": [1.76, 2.48, -0.43], "O256": [0.09, -0.14, 3.27], "O132": [3.47, 0.66, -0.22], "O205": [2.83, -1.95, -0.2], "O134": [-3.17, -1.52, -0.47], "O235": [-1.34, 1.92, 2.64], "Si159": [0.49, -3.59, 0.97], "Si175": [3.1, 2.13, 0.44], "O100": [-0.55, -0.93, -3.63], "O115": [2.05, -1.51, -2.76], "O135": [-0.98, -3.84, 0.42], "O196": [1.18, -3.83, -0.54], "O127": [-1.68, -3.06, -2.3], "O193": [3.04, 2.29, 2.06], "O106": [3.28, 0.75, -2.99], "Hf50": [-0.57, -4.46, -1.5]}, "top, those over 0.1 Å from the start": {"H262": [0.0, 0.0, 0.0], "O229": [0.72, 0.15, 0.73], "Si176": [0.05, -0.83, 1.89], "Hf49": [1.73, -0.18, -1.35], "O244": [-1.49, -1.05, 1.49], "O126": [0.53, 1.2, -2.27], "Hf45": [-1.56, -0.98, -1.88], "O250": [1.73, 2.67, -0.38], "O132": [3.32, 0.69, -0.24]}, "end, those over 0.1 Å from the start": {"H262": [0.5, 1.12, 0.92], "O229": [0.81, 0.21, 0.87], "Si176": [0.02, -0.84, 1.9], "Hf49": [1.65, -0.21, -1.29], "O244": [-1.51, -1.05, 1.48], "Hf45": [-1.54, -0.98, -1.86], "O250": [1.63, 2.56, -0.29], "O256": [-0.03, -0.2, 3.38], "O132": [3.33, 0.67, -0.24]}}, "run_times": ["r²SCAN relaxation in our DFT code (261 atoms): 95 s on 16 vCPUs (AMD EPYC).", "r²SCAN single point with a search for lower states in our DFT code, 4 runs (261 atoms): 261 to 1,077 s each on 16 vCPUs (AMD EPYC, Intel Xeon).", "sketches of the reaction's routes from a model of springs: 4 s on 2 vCPUs (Intel Xeon).", "searches for saddles and their ends with a learned potential, and not DFT (261 atoms): 17 s on one shared H100.", "r²SCAN single point in our DFT code, 2 runs (261 atoms): 234 to 235 s each on 16 vCPUs (Intel Xeon).", "r²SCAN relaxation of a reaction's end in our DFT code, 2 runs (261 atoms): 284 to 368 s each on 16 vCPUs (Intel Xeon, Intel Xeon 6975P-C).", "r²SCAN elastic band in our DFT code (261 atoms): 1,064 s on 32 vCPUs (Intel Xeon).", "HSE06 relaxation in our DFT code (261 atoms): 481 s on 32 vCPUs (AMD EPYC).", "HSE06 single point with a search for lower states in our DFT code (261 atoms): 63 s on one H200.", "HSE06 relaxation of a reaction's end in our DFT code, 2 runs (261 atoms): 353 to 639 s each on 32 vCPUs (AMD EPYC, Intel Xeon).", "HSE06 elastic band in our DFT code (261 atoms): 4,264 s on 32 vCPUs (Intel Xeon).", "HSE06 single point with a search for lower states in our DFT code, 3 runs (261 atoms): 1,671 to 4,177 s each on 32 vCPUs (AMD EPYC, AMD EPYC 9755).", "HISS single point with a search for lower states in our DFT code, 3 runs (261 atoms): 2,989 to 4,278 s each on 32 vCPUs (AMD EPYC 9755).", "HISS single point with a search for lower states in our DFT code (261 atoms): 75 s on one H200.", "r²SCAN displacements of hydrogen in our DFT code, 3 runs (261 atoms): 336 to 632 s each on 16 vCPUs (Intel Xeon)."]}